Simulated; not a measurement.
{"formula": "Ba2Al6O11", "space_group": "Pnnm", "property": "barrier to an ion's migration", "of": {"ion": "Ba", "charge": 2, "mechanism": "vacancy", "path": "the easiest"}, "method": {"name": "HSE06 in a supercell, on paths from nudged elastic bands in the learned potential PET-MAD", "program": "The DFT code, with UPET 0.3.1 and ASE 3.30 for the paths", "known_error": "In our tests on 21 barriers of charged defects in insulators, nearly all of them vacancies, HSE06 missed the measured one by 0.16 eV on average and was too low in 17, where r²SCAN missed by 0.13 eV."}, "notes": ["The barrier is the least energy, above the lowest form of one isolated vacancy, at which the hops that were found join into an endless path. The energy to make the vacancy, its binding to other defects, and zero-point motion are left out.", "The supercell has 152 atoms and repeats every 9.8 Å, with the crystal's lattice held. The vacancy is made by removing Ba²⁺, against a uniform background charge, so no polaron goes with it. The lattice is r²SCAN's, and HSE06's own could give another barrier. The potential has no notion of charge, so its own energies may be those of another charge.", "The potential's own figures and the size corrections come from structures that the learned potential PET-MAD relaxed and DFT didn't. The potential was trained on r²SCAN, and has no notion of charge.", "Each energy has its own size correction, for the strain between the defect and its periodic copies, which the potential finds in a cell of 304 atoms. The nearest copies lie hardly farther off in the larger cell, so it shows only part of the strain. By a sum over point charges, the charge's interaction with its copies makes the barrier too high by about 1.6 eV divided by the static permittivity, which wasn't calculated.", "HSE06 samples the supercell's whole zone with one special k-point.", "An element's sites are numbered in the order in which the structure lists them.", "The search follows a limited number of forms and hops, and can miss a lower path.", "Fixed settings of the search for hops, unless a run says otherwise: BFGS relaxes the defect's forms to 0.015 eV/Å or for 150 steps, whichever comes first. Each hop is first relaxed halfway along, in up to 5 of the roomiest ways past the atoms in between. Only hops that may bear on a barrier, and a few more, get a band, by one of those ways. Another way gets one only if its middle lies below that band's top, so a lower way can be missed. A band starts with 5 to 9 images between its ends, and has springs of 1 eV/Å² and the improved tangent. FIRE moves it to 0.3 eV/Å or for 25 steps, and then, with its top image climbing and looser limits for the others, to 0.04 eV/Å or for 80 steps. A band that passes a resting place is split there. A top image that hasn't settled is then moved on its own, by BFGS. A hop is given up if its ends relax to other places, if over 0.12 eV/Å is left on its top image, or if an atom jumps over 2.2 Å between images. In a larger cell BFGS relaxes each form and saddle to 0.01 eV/Å or for 110 steps, with a saddle kept from moving along its unstable mode, or along its band if none is found. It counts as lost there if its fastest atom's distance to one of its 4 nearest neighbours changes by over 0.3 Å. Any band still running 120 minutes into the search is stopped, and so is any relaxation at 180 minutes.", "Fixed settings of the denser bands in PET-MAD: up to 12 hops that still have no saddle, and may decide the easiest path or the barrier that was asked for, get such bands from two starts, and keep the lower. Those have 7 to 35 images between their ends, whatever number the run has set, and springs of 5 eV/Å². FIRE moves them whole for up to 250 steps, and only then do their top images climb, by BFGS. They are given up 220 minutes into the search, and in this potential the search's other two limits on time are 180 minutes longer than usual.", "Fixed settings of DFT's correction of a hop: it takes up to 10 quasi-Newton steps, which start from the potential's force constants and move no atom over 0.2 Å. They end once the next is predicted to change the energy by under 0.02 eV, or 0.06 after the last that is allowed, and that change is added. A saddle whose first forces reach 0.15 eV/Å (rms) is also tested by a step off it, if any step is left. HSE06 takes its own such steps after the semilocal functional's, from that one's geometry and force constants wherever it has settled the cell.", "The remaining notes are on the crystal's structure and ground state.", "The gap in r²SCAN is typically 20 to 30% too narrow, by our tests."], "structure": {"cell": {"a": 4.923, "b": 22.766, "c": 8.483}, "sites": [["Ba", "4g", 0.0305, 0.1558, 0], ["Ba", "4g", 0.3936, 0.6386, 0], ["Al", "2a", 0, 0, 0], ["Al", "2c", 0, 0.5, 0], ["Al", "4e", 0, 0, 0.3327], ["Al", "8h", 0.011, 0.4274, 0.3194], ["Al", "8h", 0.1129, 0.2869, 0.2039], ["O", "4g", 0.0649, 0.2953, 0], ["O", "4g", 0.3274, 0.4579, 0], ["O", "4g", 0.3338, 0.0565, 0], ["O", "8h", 0.011, 0.3501, 0.3058], ["O", "8h", 0.0365, 0.7792, 0.2644], ["O", "8h", 0.1519, 0.9538, 0.1626], ["O", "8h", 0.1763, 0.5461, 0.1601]], "relaxed_in": "r²SCAN", "starting_structure": "a guess, made by putting other elements into another crystal's structure, and relaxing or resizing it with learned potentials"}, "values": {"barrier_eV": 2.2, "path_crosses_the_crystal": "along c", "hops_calculated_in_DFT": [{"between": "Ba1 and Ba2", "length_Å": 4.28, "saddle_above_the_lowest_form_eV": 2.2}], "neighbours_of_the_moving_ion": {"at_the_limiting_saddle": "5 O at 2.39 to 2.74 Å and 5 Al at 2.88 to 3.36 Å", "nearest_other_atom_there": "O at 2.94 Å", "nearest_O_there_had_they_not_moved": "2.00 to 2.75 Å", "nearest_O_when_it_is_on_its_lattice_site": "6 at 2.59 to 2.83 Å"}, "size_correction_in_the_barrier_eV": -0.23, "by_the_learned_potential_alone": {"barrier_eV": 2.44, "energies_along_the_limiting_hop_without_size_correction_eV": [0.0, 0.2, 0.74, 1.49, 2.23, 2.67, 2.14, 0.96, 0.58], "limiting_hop_bows_by_Å": 0.3}}, "ground_state": {"method": "r²SCAN", "program": "dft", "energy_above_hull_meV_per_atom": 0, "magnetic_order": "none"}, "notes_on_the_results": {"notes": ["As the potential relaxes it, without DFT, the vacancy is lowest at Ba1. It is 0.65 eV higher at Ba2.", "For comparison, r²SCAN by the DFT code puts the limiting saddle 2.36 eV above the same form of the vacancy, with the same correction for the cell's size, where HSE06 has 2.20.", "On the vacancy as r²SCAN had relaxed it, HSE06 found forces of 0.04 eV/Å (rms), for which the change from relaxing, under 0.02 eV, was only estimated. On the saddle as r²SCAN had relaxed it, HSE06 found forces of 0.05 eV/Å (rms), and took 1 step, which moved atoms by up to 0.05 Å.", "Of 6 candidate hops, the potential has a finished band for each. With no correction for the cell's size, it has the limiting hop's top at 2.67 eV. The lowest hops that this calculation left to the potential are one from Ba1 to Ba1, of 4.92 Å along a, with its top at 2.97 eV; one from Ba1 to Ba2, of 5.12 Å along ⟨210⟩, at 3.27 eV; one from Ba1 to Ba2, of 5.47 Å in the ab plane, at 3.64 eV.", "In the supercell the potential has 2.67 eV for the saddle that limits its own easiest path, and on the same structures, with no atom moved, a second potential, PET-OMat, has 2.58 eV."]}, "run_times": {"this_property": ["HSE06 single point, 4 runs: from 20 s (76 atoms, 4 k-points) to 2.4 min (151 atoms, 1 k-point, charged cell) on 16 vCPUs (Intel Xeon), summing to 6.9 min.", "r²SCAN single point (76 atoms, 4 k-points): 19 s on 4 vCPUs (Intel Xeon).", "r²SCAN single point, 4 runs (151 atoms, 1 k-point, charged cell): 23 to 42 s each on 16 vCPUs (Intel Xeon), summing to 2.0 min.", "The learned potential PET-MAD, relaxations and nudged elastic bands for a vacancy's hops, then single points of the smaller cell in PET-OMat (151 atoms, at least 6 paths, minima and saddles relaxed again with 303 atoms): 35 min on 16 vCPUs (AMD EPYC).", "The learned potential PET-MAD, finite-difference Hessian to precondition DFT's steps, 2 runs (151 atoms): 4.9 to 5.0 min each on 4 vCPUs (AMD EPYC).", "Together these used 12 vCPU-hours."]}}